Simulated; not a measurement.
{"formula": "ZnO", "space_group": "P6_3mc", "property": "Seebeck coefficient against doping and temperature", "of": {"carriers": "electrons"}, "method": {"name": "Boltzmann equation at a constant relaxation time, on r²SCAN's bands with spin–orbit coupling", "program": "The DFT code and BoltzTraP2 26.3.1", "known_error": "In our only tests with gaps over 1 eV in r²SCAN, on three oxides and TiCoSb, whose gaps reach 2.2 eV, it fell short of all 14 measured coefficients, typically by a third. Our checks add no k-points between the lines that a note describes, so a value can occasionally be off by several times what they show, above all where many bands cross near an edge, as in a supercell."}, "notes": ["Each mass is that of one parabolic band with as many electrons and the same conductivity or Seebeck coefficient.", "The values without an axis are for grains of all orientations side by side.", "While one sign of carrier conducts, the coefficient depends on how the relaxation time changes with energy, and not on its length. The second set of values has scattering in proportion to the density of states, which in doped crystals missed measurements by more, nearly always falling short, and sometimes had the wrong sign.", "The highest power factor is sought among the dopings of 10¹⁷ to 10²¹ per cm³ that give the coefficient the carriers' own sign, and leave the Fermi level within 0.5 eV of the gap.", "Doping only moves the Fermi level in the static crystal's bands, which is crude at 10²¹ per cm³. Phonon drag and polarons are left out, and whether the crystal can be so doped or so heated isn't calculated.", "The remaining notes are on the crystal's structure and ground state.", "A crystal with this formula and space group has been made, but this one began from another, predicted structure, and needn't have the same arrangement of atoms.", "The gap of an oxide of Zn, Cd, In or tetravalent Sn in r²SCAN is often half the real one."], "values": {"net_doping_per_cm3": [1e+18, 1e+19, 1e+20, 1e+21], "seebeck_coefficient_microvolt_per_K": {"300 K": [-281, -113, -30, null], "600 K": [-373, -188, -62, null], "900 K": [-429, -239, -90, null]}, "seebeck_coefficient_with_scattering_by_density_of_states_microvolt_per_K": {"300 K": [-232, null, -11, null], "600 K": [-318, -136, -27, null], "900 K": [-370, -181, -44, null]}, "seebeck_coefficient_by_axis_microvolt_per_K": {"a": {"300 K": [-281, -112, -31, null], "600 K": [-373, -187, -62, null], "900 K": [-429, -239, -91, null]}, "c": {"300 K": [-281, null, null, null], "600 K": [-373, -188, null, null], "900 K": [-430, -239, null, null]}}, "conductivity_over_relaxation_time_1e18_per_ohm_m_s": {"300 K": [0.14, 1.3, 10, null], "600 K": [0.13, 1.3, 10, null], "900 K": [0.12, 1.2, 9.9, null]}, "conductivity_over_relaxation_time_by_axis_1e18_per_ohm_m_s": {"a": {"300 K": [0.14, 1.3, 10, null], "600 K": [0.13, 1.3, 10, null], "900 K": [0.12, 1.2, 9.9, null]}, "c": {"300 K": [0.14, 1.3, null, null], "600 K": [0.13, 1.3, null, null], "900 K": [0.12, 1.2, null, null]}}, "undoped_seebeck_coefficient_microvolt_per_K": {"600 K": -808, "900 K": -533}, "undoped_seebeck_coefficient_with_scattering_by_density_of_states_microvolt_per_K": {"600 K": -924, "900 K": -602}, "undoped_seebeck_coefficient_by_axis_microvolt_per_K": {"a": {"600 K": -779, "900 K": -509}, "c": {"600 K": -867, "900 K": -584}}, "undoped_conductivity_over_relaxation_time_1e18_per_ohm_m_s": {"600 K": 0.00012, "900 K": 0.0087}, "undoped_conductivity_over_relaxation_time_by_axis_1e18_per_ohm_m_s": {"a": {"600 K": 0.00012, "900 K": 0.0088}, "c": {"600 K": 0.00012, "900 K": 0.0084}}, "undoped_carriers_of_each_sign_per_cm3": {"600 K": 840000000000000.0, "900 K": 6.6e+16}, "fermi_level_above_the_conduction_band_bottom_eV": {"300 K": [-0.01, 0.08, 0.34, null], "600 K": [-0.09, 0.05, 0.34, null], "900 K": [-0.19, 0.0, 0.32, null]}, "conductivity_mass_in_electron_masses": {"300 K": [0.2, 0.21, 0.27, null], "600 K": [0.22, 0.22, 0.28, null], "900 K": [0.23, 0.24, 0.28, null]}, "seebeck_mass_in_electron_masses": {"300 K": [0.19, 0.19, 0.22, null], "600 K": [0.2, 0.2, 0.23, null], "900 K": [0.2, 0.21, 0.23, null]}, "highest_power_factor_over_relaxation_time_1e10_W_per_m_K2_s": {"300 K": 1.7, "600 K": 4.8, "900 K": 8.7}, "doping_at_that_power_factor_per_cm3": {"300 K": 7e+18, "600 K": 2e+19, "900 K": 4e+19}, "seebeck_coefficient_at_that_power_factor_microvolt_per_K": {"300 K": -136, "600 K": -131, "900 K": -134}, "gap_of_these_bands_eV": 1.13}, "structure": {"cell": {"a": 3.223, "c": 20.989}, "sites": [["Zn", "2a", 0, 0, 0], ["Zn", "2b", "1/3", "2/3", 0.1251], ["Zn", "2b", "1/3", "2/3", 0.3749], ["Zn", "2b", "1/3", "2/3", 0.7501], ["O", "2a", 0, 0, 0.094], ["O", "2b", "1/3", "2/3", 0.2191], ["O", "2b", "1/3", "2/3", 0.469], ["O", "2b", "1/3", "2/3", 0.8439]], "relaxed_in": "r²SCAN", "starting_structure": "a calculated one from the Open Quantum Materials Database"}, "ground_state": {"method": "r²SCAN", "program": "dft", "energy_above_hull_meV_per_atom": 7, "magnetic_order": "none"}, "notes_on_the_results": {"notes": ["The bands have a gap of 1.13 eV, against a gap of 1.15 eV without spin–orbit coupling.", "The sums count the calculated bands' states within 1.2 eV of the band edges, with BoltzTraP2's limit on the Fermi function's argument (fd._FD_XMAX) set to 60. For the second set, our script finds the mean squared velocity at each energy in bins of 0.005 meV, on up to eight randomly shifted k-meshes.", "BoltzTraP2 interpolated the bands from 167 k-points that symmetry leaves distinct, and misses further points near the edges by about 2 meV. The crystal's lattice planes lie up to 21.0 Å apart, so each k-point near a band edge was put on a line of 16 across the zone, at right angles to those planes. As a check, the sums were repeated with lines of half as many, and with a Fourier series that is smoother from one line to the next, each time with other random shifts. That changes the given tables of Seebeck coefficients and conductivities by 5% or less, with a coefficient's size taken as at least 86 μV/K and at most 500. Any that it changes by over 5%, or doesn't give, is null, as is an axis's coefficient wherever its conductivity is. So is any mass or power factor that rests on one, or itself changes by over 10%, or whose best doping isn't settled.", "The undoped values hang on the gap, and the coefficient above all on the assumption that electrons and holes have the same relaxation time. At 600 and 900 K they hold only for a perfect crystal, since a real one's defects can outnumber so few carriers. At 300 K so few carriers cross the gap that they aren't given.", "A Seebeck coefficient is also null where the Fermi level would lie over 0.5 eV beyond the gap, which wasn't calculated.", "The remaining notes are on the crystal's structure and ground state.", "The crystal lies 7 meV per atom above another structure of this formula, a measured one (COD 2300450) in space group P6_3mc too but with its atoms arranged differently."]}, "run_times": {"this_property": ["r²SCAN+SOC single point with band energies, 3 runs (16 atoms, 98 k-points): from 13 s (bands at 14 k-points) to 20 s (bands at 38 k-points) on 16 vCPUs (AMD EPYC), summing to 47 s.", "r²SCAN+SOC single point with band energies (16 atoms, 98 k-points, bands at 117 k-points): 12 min on 4 vCPUs (Intel Xeon).", "BoltzTraP2, band interpolation and Boltzmann transport, 3 runs (16 atoms, 44 bands): from 42 s (99 irreducible k-points) to 1.7 min (167 irreducible k-points) on 4 vCPUs (AMD EPYC), summing to 4.0 min.", "Together these used 75 vCPU-minutes."]}}